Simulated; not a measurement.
{"formula": "Ta2Cr2CoNi", "space_group": "Amm2", "property": "electric field gradients and quadrupole couplings", "method": {"name": "r²SCAN", "program": "our DFT code", "known_error": "In our tests on 74 crystals, none a known magnet or with a U, 83 quadrupole couplings lay typically 10% from the measured ones, but small ones can be far off, and in four salts with nearly degenerate d orbitals Fe's Mössbauer splittings were mostly 1.6 to 3 times too large."}, "notes": ["The gradients are for atoms at rest. Vzz is the tensor's principal value of largest size. A coupling is the size of eQVzz/h, for the isotope's tabulated quadrupole moment Q (Stone, IAEA, INDC(NDS)-0833, 2021). A site's number counts its element's sites in the structure's order.", "Spin–orbit coupling is left out, which can move the gradients at and beside Ta. In our tests it moved some heavy elements' by next to nothing, and Bi's in Bi₂Se₃ by over half.", "The gradient at Ni is less sure than the known error says. In our repeats of gradients over 0.3 × 10²¹ V/m² that passed our other checks, our DFT code's and VASP's sizes differed by over a quarter at 17 of 48 sites of Ni and 12 of 44 of Ir, against 4% of all others.", "The gradients are those of the magnetic state, whose order, uneven filling of the orbitals or slight distortion can give a site a gradient or an asymmetry that the structure's symmetry forbids. Where it makes a site's atoms differ, the largest is given. An NQR line leaves out the hyperfine field of that order, which would split it.", "The remaining notes are on the crystal's structure and ground state.", "r²SCAN puts the magnetic metals Cr, Fe and Co too low in energy beside many of their compounds, so one that has been made can seem unstable, most of all where that element is among its competing phases.", "r²SCAN can give a metal moments that are too large, or that the real one lacks, and can choose the wrong order."], "caution": "Some of these results are doubtful; see the notes after them.", "structure": {"cell": {"a": 8.058, "b": 4.768, "c": 8.247}, "sites": [["Ta", "4c", 0.1874, 0, 0], ["Ta", "4c", 0.3184, 0, 0.3329], ["Cr", "2a", 0, 0, 0.494], ["Cr", "2b", 0.5, 0, 0.827], ["Cr", "4d", 0, 0.2449, 0.2515], ["Co", "4e", 0.5, 0.2443, 0.0756], ["Ni", "4c", 0.2511, 0, 0.664]], "relaxed_in": "r²SCAN", "starting_structure": "a calculated one, made by putting other elements into a structure from the Materials Project or the Crystallography Open Database and relaxing it with the learned potential PET-OMat"}, "values": {"sites": {"Ta1": {"Vzz_1e21_V_per_m2": -2.61, "asymmetry": 0.58, "isotope": "181Ta", "quadrupole_coupling_size_MHz": 200, "highest_NQR_line_MHz": 41.4}, "Ta2": {"Vzz_1e21_V_per_m2": -4.1, "asymmetry": 0.59, "isotope": "181Ta", "quadrupole_coupling_size_MHz": 314, "highest_NQR_line_MHz": 64.9}, "Cr1": {"Vzz_1e21_V_per_m2": 0.85, "asymmetry": 0.15, "isotope": "53Cr", "quadrupole_coupling_size_MHz": 3.1, "highest_NQR_line_MHz": 1.55}, "Cr2": {"Vzz_1e21_V_per_m2": 2.17, "asymmetry": 0.83, "isotope": "53Cr", "quadrupole_coupling_size_MHz": 7.87, "highest_NQR_line_MHz": 4.36}, "Cr3": {"Vzz_1e21_V_per_m2": -0.49, "asymmetry": 0.96, "isotope": "53Cr", "quadrupole_coupling_size_MHz": 1.79, "highest_NQR_line_MHz": 1.02}, "Co": {"Vzz_1e21_V_per_m2": -3.03, "asymmetry": 0.46, "Vzz_axis": "towards a neighbouring Cr", "isotope": "59Co", "quadrupole_coupling_size_MHz": 30.8, "highest_NQR_line_MHz": 6.45}, "Ni": {"Vzz_1e21_V_per_m2": 1.14, "asymmetry": 0.47, "isotope": "61Ni", "quadrupole_coupling_size_MHz": 4.48, "highest_NQR_line_MHz": 2.32}}}, "ground_state": {"method": "r²SCAN", "program": "our DFT code", "energy_above_hull_meV_per_atom": 105, "magnetic_order": "ferrimagnetic", "kind_of_order_is_decided_in_this_method": false}, "notes_on_the_results": {"notes": ["By Löwdin's projections, Co's d orbitals hold 7.77 electrons, and dxy + dx²−y² − (dxz + dyz)/2 − dz² is −0.09, with z along the axis of Vzz. These counts move charge from anions to cations, so they compare only between sites with like neighbours, and to about 0.03 electron. A positive imbalance makes Vzz more positive, but uneven p orbitals, which aren't counted, often outweigh it.", "At Ta1, Ta2, Cr1, Cr2, Cr3 and Ni, a coarser mesh of k-points may change the gradient by up to a quarter, or by 0.04 × 10²¹ V/m² where it is small.", "Where the asymmetry is near 1, Vzz's sign and axis say little.", "The remaining notes are on the crystal's structure and ground state.", "The magnetic order is undecided, since the lowest states are too close to rank with confidence."]}, "run_times": {"this_property": ["Our DFT code, r²SCAN single point with electric field gradients, 2 runs (12 atoms, spin-polarised): 96 s (504 k-points) and 3.2 min (1,200 k-points) on 16 vCPUs (AMD EPYC).", "Our DFT code, r²SCAN single point (12 atoms, 576 k-points, spin-polarised): 2.1 min on 16 vCPUs (AMD EPYC).", "Together these used 1.8 vCPU-hours."]}}